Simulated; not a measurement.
{"formula": "Ni8Zn2In", "space_group": "C2/m", "property": "plasma frequency and Fermi velocity", "method": {"name": "r²SCAN", "program": "The DFT code and BoltzTraP2 26.3.1", "known_error": "In our tests on 28 metals, its plasma frequencies missed the measured ones by 13% in the median and were mostly too high, most of all in the magnets Fe and FeSn, at 1.7 and 2.6 times the measured."}, "notes": ["BoltzTraP2 interpolated the bands from 3724 irreducible k-points. The sums over the Fermi surface are at 300 K, without spin–orbit coupling. The plasma frequency is Drude's, unscreened. All electrons are taken to have one mean free path λ, which isn't calculated. Correlations that make electrons heavier are left out.", "These are the figures of the magnetic order that is given, and can change much with that order."], "caution": "The crystal's structure or ground state is in some doubt; see the notes after the results.", "structure": {"cell": {"a": 12.919, "b": 3.623, "c": 5.685, "beta": 105.47}, "sites": [["Ni", "4i", 0.0921, 0, 0.4673], ["Ni", "4i", 0.1849, 0, 0.91], ["Ni", "4i", 0.3582, 0, 0.8072], ["Ni", "4i", 0.4543, 0, 0.2871], ["Zn", "4i", 0.2736, 0, 0.3554], ["In", "2a", 0, 0, 0]], "relaxed_in": "r²SCAN", "starting_structure": "a calculated one from the Alexandria database"}, "values": {"plasma_frequency_eV": 4.3, "rms_fermi_velocity_1e5_m_per_s": 3.34, "resistivity_times_mean_free_path_1e-16_ohm_m2": 11.4, "lowest_plasma_frequency_eV": 4.19, "highest_plasma_frequency_eV": 4.37, "resistivity_times_mean_free_path_along_best_axis_1e-16_ohm_m2": 10.4, "resistivity_times_mean_free_path_along_worst_axis_1e-16_ohm_m2": 12.6, "spin_polarisation_of_current_percent": 68}, "ground_state": {"method": "r²SCAN", "program": "dft", "energy_above_hull_meV_per_atom": 60, "magnetic_order": "ferromagnetic", "kind_of_order_is_decided_in_this_method": false}, "notes_on_the_results": {"notes": ["The plasma frequency is 4.37 eV at 20° from [101], 4.35 along b and 4.19 at 23° from [10−1], with a root mean square of 4.30.", "The resistivity times λ is 10.4 × 10⁻¹⁶ Ω m² along b, 11.4 at 12° from [101] and 12.6 at 22° from c, with a harmonic mean of 11.4.", "The mean plasma frequency is 3.94 eV for the majority spin and 1.72 eV for the minority spin, which add in squares. In these sums the two spins have 0.23 and 0.51 states per eV and atom, with root-mean-square velocities of 5.45 and 1.61 × 10⁵ m/s. With one relaxation time, the current's spin polarisation is 68%, in favour of the majority spin.", "The remaining notes are on the crystal's structure and ground state.", "The magnetic order is undecided, since the lowest states are too close to rank with confidence. DFT often gives a metal weak moments that the real one lacks, so this one's may not be real."]}, "run_times": {"this_property": ["r²SCAN single point with band energies, 18 runs (11 atoms, 800 k-points, spin-polarised): from 35 s (bands at 168 k-points) to 66 s (bands at 320 k-points) on 16 vCPUs (AMD EPYC), summing to 15 min.", "BoltzTraP2, band interpolation and Boltzmann transport, 3 runs (11 atoms, 18 bands): from 19 s (473 irreducible k-points) to 30 s (1,217 irreducible k-points) on 4 vCPUs (AMD EPYC), summing to 69 s.", "BoltzTraP2, band interpolation and Boltzmann transport (11 atoms, 18 bands, 3,724 irreducible k-points): 37 s on 32 vCPUs (AMD EPYC).", "Together these used 4.5 vCPU-hours."]}}